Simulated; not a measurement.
{"material": "amorphous Fe₅₀Ni₂₅P₂₅", "nominal_atomic_percent": {"Fe": 50.0, "Ni": 25.0, "P": 25.0}, "how_its_cells_were_made": "The learned potential PET-OMat-S 1.0 cooled 4 melts of about 96 atoms (starting temperature 1400 to 1500 K) at 16 to 17 K/ps, with its pressure corrected to DFT's, to 45% of their starting temperature, and then to 300 K in a few ps. VASP, in r²SCAN at one k-point, with collinear spin from a ferromagnetic start, then relaxed each glass's atoms and volume at 0 K. So fast a quench leaves more disorder than a real glass has, and the composition may really crystallise or unmix.", "cell": "Number 2 of 4. One cell's values scatter about the glass's.", "atoms_in_the_cell": {"Fe": 48, "Ni": 24, "P": 24}, "structure": {"method": "A learned potential's quench, relaxed in r²SCAN by VASP.", "cubic_cell_side_angstrom": 10.357, "positions_angstrom": {"Fe": [[7.08, 9.54, 8.01], [9.43, 8.53, 8.27], [2.35, 2.34, 9.06], [4.25, 3.43, 6.07], [6.48, 1.24, 1.46], [5.89, 5.57, 6.86], [1.29, 9.73, 5.84], [3.52, 6.92, 7.91], [5.69, 9.89, 5.92], [3.1, 4.54, 7.96], [7.61, 5.62, 0.67], [6.56, 1.17, 9.36], [8.11, 3.04, 8.13], [3.5, 1.11, 5.53], [2.29, 7.27, 5.74], [9.19, 4.45, 9.74], [3.58, 9.3, 7.3], [3.25, 6.03, 3.74], [2.44, 8.19, 9.78], [1.03, 6.09, 8.28], [0.18, 3.36, 7.37], [9.01, 0.79, 8.45], [1.11, 1.83, 5.01], [3.38, 3.02, 3.73], [4.22, 4.89, 1.8], [4.89, 7.51, 5.43], [4.78, 0.31, 3.57], [4.44, 1.8, 10.35], [1.21, 10.24, 8.54], [2.41, 3.43, 1.02], [1.85, 6.62, 1.9], [4.78, 1.19, 7.62], [1.77, 0.67, 0.71], [8.67, 3.41, 1.8], [5.16, 5.91, 9.47], [7.89, 9.46, 0.01], [4.01, 10.06, 1.12], [2.62, 5.76, 10.17], [3.98, 8.3, 3.21], [1.25, 8.35, 3.83], [10.16, 7.65, 6.08], [8.9, 2.0, 5.84], [6.41, 3.56, 0.23], [8.6, 9.82, 6.02], [0.25, 4.77, 1.37], [8.08, 4.83, 5.81], [6.04, 9.28, 1.84], [2.19, 0.19, 3.33]], "Ni": [[6.64, 8.7, 4.09], [9.2, 0.87, 1.6], [5.12, 8.9, 9.52], [6.56, 3.07, 6.21], [5.49, 3.46, 8.31], [1.92, 4.38, 5.5], [0.83, 2.31, 2.57], [8.96, 5.97, 7.76], [10.28, 8.92, 1.65], [7.25, 0.77, 4.07], [9.91, 10.32, 3.99], [7.3, 7.29, 9.02], [8.02, 7.72, 1.74], [7.52, 7.64, 6.4], [9.65, 6.92, 10.25], [7.43, 3.23, 3.95], [0.57, 6.07, 4.09], [0.11, 2.3, 10.35], [8.37, 5.5, 3.19], [5.47, 4.77, 4.35], [4.09, 7.41, 1.0], [9.0, 7.87, 4.03], [5.87, 6.62, 2.71], [10.02, 3.87, 4.37]], "P": [[3.38, 9.29, 5.04], [3.81, 5.55, 5.94], [5.45, 2.31, 4.47], [6.5, 4.4, 2.33], [10.18, 10.14, 10.16], [7.17, 5.02, 8.73], [1.65, 4.36, 3.15], [2.39, 2.57, 6.83], [4.15, 3.97, 9.98], [3.38, 1.66, 2.01], [7.0, 6.56, 4.62], [8.2, 9.63, 2.74], [0.03, 5.37, 6.13], [1.06, 4.15, 9.53], [9.9, 6.78, 2.19], [8.29, 2.17, 10.35], [9.24, 2.0, 3.58], [7.14, 1.17, 7.04], [5.59, 7.89, 7.59], [2.21, 8.81, 1.71], [6.19, 7.45, 0.55], [0.19, 0.93, 6.89], [3.34, 0.14, 9.23], [1.43, 8.24, 7.69]]}}, "density": {"method": "The volume that VASP's r²SCAN gave after the learned potential's quench.", "known_error": "Against 31 measured amorphous metals it was 3% high on average, and its root-mean-square error in a change was 9%.", "g_per_cm3": 7.22}}